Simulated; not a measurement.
{"fragment": "CH3CH(CH3)NCCH3", "formula": "C5H10N", "face": "η₂-CuAl(001)", "about": "Part of a network of reactions for the thermal atomic layer deposition of CuAl on itself. The slab was cut from the crystal at rev-vdW-DF2's lattice (a = 12.064, b = 4.085, c = 6.914 Å), and is 11.3 Å thick, with its lowest 70% of atoms held and Al and Cu outermost. That cell is monoclinic, with β = 124.9°. In rev-vdW-DF2 it had the lowest surface energy of 43 endings of 6 low-index faces that aren't polar, each in its smallest cell, at chemical potentials midway between those of the film's equilibria with its two neighbouring solids. In rev-vdW-DF2's tests of this slab with Cl, CO and an adatom, a finer k-mesh than the energies' moved an energy of adsorption by up to 0.02 eV (1.6%), a wider cell (where the site was the same) by 0.01 eV (1.1%), and more held layers by 0.05 eV (3.6%), where the percentages are of those energies' mean size. The film is taken to be this form of the crystal, though it may grow in another, or be amorphous.", "method": "Plane-wave PAW DFT. rev-vdW-DF2 made the structures and vibrations, from starts that learned potentials proposed, and r²SCAN+rVV10, optB88-vdW and RPBE are single points on those structures. optB88-vdW is close kin to rev-vdW-DF2, so their agreement shows little, and RPBE has no dispersion, so it binds large fragments too weakly. A star marks what is adsorbed. Each fragment is alone in its cell on a clean face, where a film that grows is crowded and rough. Energies are electronic, with no zero-point energy unless they say so. The slab is Al60Cu55, with its lowest 80 atoms held, in a cell of 1.23 nm² by 30 Å, with a dipole correction. Its k-mesh is 2×2 shifted for structures and 3×3 shifted for energies, which are extrapolated from a Gaussian smearing of 0.2 eV. Each energy had a search for lower electronic states. rev-vdW-DF2's also tested for a magnet, and the other methods have spin only where it found one. Free molecules and solids were relaxed in rev-vdW-DF2 too, in cells and meshes of their own, and each method has one cutoff for them and the slab. Atoms count as bonded within 1.22 times the sum of their covalent radii plus 0.1 Å, and hollows of different stacking aren't told apart. Wavenumbers are with the slab held still, so by the reduced mass the stretch of a bond to one of its atoms is too low, by up to about half where that atom is much the lighter.", "search": "The learned potential PET-MAD relaxed 112 starts, which were made by docking it at random sites. It then tried 96 changes to the lowest. Another learned potential relaxed 144 more starts. DFT relaxed 5 of the proposed structures.", "known_errors": ["Against 9 binding energies of H, O and small molecules on Ru, Rh and Ir, derived from measurements, the mean absolute error was 0.33 eV (29% of the mean size) in rev-vdW-DF2, 0.49 (43%) in r²SCAN+rVV10, 0.33 (29%) in optB88-vdW and 0.29 (25%) in RPBE. In rev-vdW-DF2, all of them were too strong. RPBE's error is mostly that of NH₃ and two alkanes, which it binds too weakly or not at all. In rev-vdW-DF2, 7 differences between them of over 0.2 eV (0.61 on average) were 25% off, and 100% had the right sign. So rev-vdW-DF2 missed our pass mark (0.2 eV and 25%, with differences under 50% off and 85% right in sign). Trends between faces are barely tested. No measured case had a halogen, a precursor or a large ligand, or was on Mo or a compound.", "A random 75 early fragments were searched again, about three times as hard and from another seed. In rev-vdW-DF2 that found a state over 0.1 eV lower (3% of a mean formation energy) in 6 of them, by at most 0.8 eV. The larger ones among them had had about 50 to 65 starts on PET-MAD, where later ones have 112."], "formation_energy_eV": {"reaction": "5 CH4(g) + NH3(g) → CH3CH(CH3)NCCH3* + 6.5 H2(g)", "rev-vdW-DF2": 3.1, "r²SCAN+rVV10": 3.65, "optB88-vdW": 2.88, "RPBE": 4.82, "range": "1.94 eV, 54% of their mean size (0.77 eV without RPBE)", "signs": "agree"}, "in_rev-vdW-DF2": {"bonded": "C to 1 Al; N to 1 Al", "bonds_to_the_slab_Å": {"C5–Al(s)": [2.04], "N6–Al(s)": [2.02]}, "own_bonds_Å": {"C1–C5": 1.51, "C5–N6": 1.31, "N6–C7": 1.49, "C7–C9": 1.53, "C7–C13": 1.53}, "bader_charge_e": -0.93, "bader_charges_e": {"C1": -0.01, "C5": 0.04, "N6": -1.35, "C7": 0.32, "C9": 0.02, "C13": 0.01}, "work_function_eV": {"clean": 4.09, "with_it": 3.4}, "largest_move_of_a_slab_atom_Å": 0.5, "poses_and_their_eV_above_it_on_the_structures_mesh": [["C to 1 Al; N to 1 Al", 0.0], ["C to 1 Cu; N to 1 Al", 0.5]], "structure_Å": "C1 0.00 0.00 3.21; H2 0.76 0.42 3.88; H3 0.28 -1.04 2.98; H4 -0.95 -0.03 3.76; C5 -0.13 0.80 1.93; N6 -0.34 2.09 1.95; C7 -0.49 2.82 3.24; H8 -0.71 2.08 4.03; C9 0.81 3.53 3.60; H10 0.72 4.02 4.58; H11 1.06 4.30 2.85; H12 1.65 2.82 3.64; C13 -1.68 3.78 3.18; H14 -1.50 4.60 2.46; H15 -1.84 4.24 4.17; H16 -2.60 3.26 2.89; Al(s) -0.10 -0.27 0.19; Al(s) -0.32 3.09 0.20"}, "run_times": ["a search for a fragment's poses with the learned potential PET-MAD (131 atoms): 860 s on 16 vCPUs (AMD EPYC).", "relaxations with a learned potential, and not DFT (131 atoms): 34 s on one shared H100.", "rev-vdW-DF2 relaxation of a slab, 6 runs (115 to 131 atoms): 109 to 498 s each on 16 vCPUs (AMD EPYC, Intel Xeon).", "rev-vdW-DF2 single point on a slab, with a search for lower electronic states, 3 runs (115 to 131 atoms): 36 to 557 s each on 16 vCPUs (AMD EPYC).", "r²SCAN+rVV10 single point on a slab, with a search for lower electronic states, 2 runs (115 to 131 atoms): 228 to 265 s each on 16 vCPUs (AMD EPYC).", "optB88-vdW single point on a slab, with a search for lower electronic states, 2 runs (115 to 131 atoms): 135 to 160 s each on 16 vCPUs (Intel Xeon).", "RPBE single point on a slab, with a search for lower electronic states, 2 runs (115 to 131 atoms): 85 to 86 s each on 16 vCPUs (AMD EPYC).", "rev-vdW-DF2 force constants of an adsorbate by finite differences in the DFT code, 3 runs (131 atoms): 889 to 1,580 s each on 16 vCPUs (AMD EPYC, Intel Xeon)."]}